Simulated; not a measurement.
{"formula": "CoSi2", "space_group": "Fm-3m", "property": "relaxed structure and ground state", "method": {"name": "PBE", "program": "dft", "in_general": "The crystal is relaxed with density functional theory in a plane-wave PAW code, using PBE, a GGA functional, with spin. DFT starts from a learned potential's guess (PET-MAD or PET-OMat) where that lies near the starting structure, and from the starting structure too where the guess goes far. A few collinear magnetic orders are tried wherever a moment survives, and the relaxation keeps the starting symmetry unless such an order lowers it. All this is at 0 K, for perfectly ordered crystals, without zero-point energy, spin–orbit coupling, a Hubbard U or long-range dispersion forces."}, "values": {"volume_Å3_per_atom": 12.83, "density_g_per_cm3": 4.97, "formation_energy_eV_per_atom": -0.468, "band_gap_eV": 0.0, "magnetic_order": "none"}, "structure": {"cell": {"a": 5.36}, "sites": [["Co", "4a", 0, 0, 0], ["Si", "8c", 0.25, 0.25, 0.25]], "relaxed_in": "PBE", "starting_structure": "a measured one from the Crystallography Open Database", "before_relaxation": {"space_group": "Fm-3m", "cell": {"a": 5.365}, "sites": [["Co", "4a", 0, 0, 0], ["Si", "8c", 0.25, 0.25, 0.25]]}}, "measured": ["Measured at an unlisted temperature: a = 5.365 Å (Comptes Rendus Hebdomadaires des Seances de l'Academie des Sciences 231, 626, 1950; COD 1008148). The relaxed volume is 0.3% smaller."], "notes_on_the_results": {"notes": ["Relaxed CoSi₂: space group Fm-3m, 3 atoms in the primitive cell, 12.83 Å³ per atom, 4.97 g/cm³", "Neighbours: Co has 8 Si at 2.32 Å [cube]. Si has 4 Co at 2.32 Å and 6 Si at 2.68 Å. The shortest Co–Co distance is 3.79 Å.", "Formation energy: −0.468 eV per atom, from ferromagnetic hcp Co (space group P6_3/mmc) and Si (space group Fd-3m).", "Magnetism: no moments. No lower state came from starting with parallel spins.", "Band gap (PBE): none, so it is a metal. The density of states at the Fermi level, averaged over about 0.1 eV, is 0.35 per eV per atom."]}, "run_times": {"this_calculation": ["PBE single point, 4 runs (3 atoms): from 1 s (6×6×6 k-mesh, spin-polarised) to 3 s (9×9×9 k-mesh, spin-polarised, light settings) on 4 vCPUs, summing to 6 s.", "PBE relaxation, 2 runs (3 atoms): 3 s (1,024 k-points, 5 steps) and 5 s (5,488 k-points, 4 steps) on 4 vCPUs (AMD EPYC).", "PBE single point with band energies (3 atoms, 11×11×11 k-mesh, bands at 177 k-points): 1 s on 4 vCPUs (AMD EPYC).", "Together these used 60 vCPU-seconds."]}}